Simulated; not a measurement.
{"formula": "CsSmZnTe3", "space_group": "Cmcm", "property": "surface energy and band edges", "of": {"face": "(0 1 1)", "termination": "Zn, with 2 Te at 0.98 Å beneath it as cut"}, "method": {"name": "r²SCAN+rVV10 on a slab, with HSE06 for the band edges that are marked so", "program": "our DFT code", "known_error": "In our tests on ten faces, ionisation energies were on average 0.4 eV off in HSE06 and 0.8 in r²SCAN, and up to 1.1 and 1.7 too low (MgO), and seven faces' affinities 0.3 and 0.4 eV off on average, and up to 0.9 and 1.2; the surface energy is untested."}, "notes": ["The cut isn't flat, but goes round some atoms.", "The cut breaks 6.6 Cs–Te (3.84 to 4.16 Å), 2.2 Sm–Te (3.10 Å) and 2.2 Zn–Te (2.64 Å) bonds per nm², for the two new faces together.", "The band edges leave out the 4f levels of Sm, which may really lie in the gap and set the ionisation energy or the affinity.", "The slab is bare and stoichiometric. A learned potential (PET-OMat) chose its cut and starting positions, from which r²SCAN+rVV10 relaxed it, with its middle held. A reconstruction may have been missed.", "The remaining notes are on the crystal's structure and ground state.", "Sm is calculated as trivalent, with its 4f electrons held in the core, so their moment and levels are left out. Its PAW file is pslibrary's, regenerated with an added f projector that was set by agreement with VASP.", "Sm's empty 4f level may really lie below the conduction band, and narrow the gap.", "The gap in r²SCAN+rVV10 is typically 20 to 30% too narrow, by our tests.", "With spin–orbit coupling a gap in r²SCAN+rVV10 is usually too narrow, so it needn't be nearer the real one than the gap without.", "The ground state's values with spin–orbit coupling are our DFT code's without it, plus the changes that VASP finds in r²SCAN, since our DFT code can't add it with our PAW files that hold 4f electrons in the core."], "caution": "The crystal's structure or ground state is in some doubt; see the notes after the results.", "structure": {"cell": {"a": 4.433, "b": 16.716, "c": 11.788}, "sites": [["Cs", "4c", 0, 0.2567, 0.25], ["Sm", "4a", 0, 0, 0], ["Zn", "4c", 0, 0.5404, 0.25], ["Te", "4c", 0, 0.9417, 0.25], ["Te", "8f", 0, 0.3749, 0.5609]], "relaxed_in": "r²SCAN+rVV10", "starting_structure": "a measured one from the Crystallography Open Database", "slab": {"atoms": 60, "thickness_A": 24.1, "surface_cell": {"a": 4.43, "b": 20.45, "gamma": 90.0}}}, "values": {"surface_energy_J_per_m2": 0.4, "ionisation_energy_eV": 5.01, "electron_affinity_eV": 3.36, "ionisation_energy_hse06_eV": 5.2, "electron_affinity_hse06_eV": 3.18, "gap_at_face_eV": 1.64, "tensile_surface_stress_averaged_over_directions_N_per_m": 0.2, "outer_atoms_move_out_from_slab_middle_A": {"Zn": -0.47}}, "ground_state": {"method": "r²SCAN+rVV10", "program": "our DFT code", "energy_above_hull_meV_per_atom": 0, "magnetic_order_without_4f_moments": "none"}, "notes_on_the_results": {"notes": ["The values leave out spin–orbit coupling, which takes the crystal's gap from 1.64 to 1.42 eV, and can move both band edges.", "The remaining notes are on the crystal's structure and ground state.", "The ground state's band edges weren't searched for again with spin–orbit coupling, so its gap with that may be too wide."]}, "run_times": {"this_property": ["The learned potential PET-OMat, first guess at the structure, which DFT may not use (12 atoms): 10 s on 4 vCPUs (AMD EPYC).", "The learned potential PET-OMat, screening and relaxations of candidate slabs, 3 runs (at most 128 atoms): from 44 s (1 face) to 4.7 min (14 faces) on 16 vCPUs (AMD EPYC), summing to 6.6 min.", "Our DFT code, r²SCAN+rVV10 relaxation in a fixed cell, 8 runs (cell with vacuum): from 21 s (36 atoms, 8 k-points, 2 steps) to 63 s (60 atoms, 4 k-points, 4 steps) on 16 vCPUs, summing to 4.7 min.", "Our DFT code, r²SCAN+rVV10 single point, 7 runs: from 13 s (12 atoms, 25 k-points) to 61 s (24 atoms, 10 k-points, cell with vacuum) on 4 vCPUs (AMD EPYC), summing to 4.2 min.", "Our DFT code, r²SCAN+rVV10 single point, 8 runs: from 17 s (36 atoms, 3 k-points, cell with vacuum) to 47 s (48 atoms, 10 k-points, cell with vacuum) on 16 vCPUs, summing to 3.9 min.", "Our DFT code, r²SCAN+rVV10 single point with band energies, 4 runs (cell with vacuum): from 46 s (36 atoms, 10 k-points, bands at 21 k-points) to 2.6 min (48 atoms, 10 k-points, bands at 21 k-points) on 16 vCPUs, summing to 6.3 min.", "Our DFT code, r²SCAN+rVV10 single point with band energies, 2 runs (12 atoms, bands at 1 k-point): 11 s (20 k-points) and 12 s (24 k-points) on 4 vCPUs (AMD EPYC).", "Our DFT code, HSE06 single point with band energies (12 atoms, 24 k-points, bands at 1 k-point): 2.6 min on 16 vCPUs (AMD EPYC).", "Our DFT code, HSE06 single point, 3 runs (24 atoms, cell with vacuum): from 9.8 min (3 k-points) to 19 min (6 k-points) on 16 vCPUs (AMD EPYC), summing to 40 min.", "Our DFT code, HSE06 single point (36 atoms, 3 k-points, cell with vacuum): 19 min on 32 vCPUs (Intel Xeon).", "Together these used 27 vCPU-hours.", "These runs were for 4 cuts of its faces together."]}}